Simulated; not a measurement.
{"formula": "SrNi2Ir", "space_group": "Pmmn", "property": "relaxed structure and formation energy", "method": {"name": "r²SCAN", "program": "dft", "known_error": "On alloys and other crystals with few anions or none in our tests, it missed measured formation enthalpies by 0.05 eV per atom and volumes by 1.5% on average. Its competing phases and elements may have used any of our builds. Put on one zero, their energies agreed within 0.13 meV per atom in nine of ten, but about one magnetic run in fifty ended in another state."}, "notes": ["A learned potential took the relaxation's first steps, and DFT finished it. No distortion of lower symmetry was looked for, except any that an order of spins or orbitals brings, so the crystal may be unstable against one.", "The values with spin–orbit coupling rest on a further run, with no atom moved. All the others leave it out.", "The hull is built from a list of measured and predicted phases of these elements, in the same method. Most of those were relaxed by a learned potential and then loosely by DFT, which in a few left the potential's cell as it was.", "In our tests the cohesive energies of 22 transition metals missed by 0.4 eV per atom on average, and a compound carries its elements' errors in proportion.", "The states at the Fermi level are averaged over about 0.1 eV.", "The formation energy is relative to fcc Sr (ferromagnetic in r²SCAN, unlike the real metal; the moments lower that metal by about 8 meV per Sr atom), ferromagnetic fcc Ni and fcc Ir."], "caution": "Some of these results are doubtful; see the notes after them.", "values": {"formation_energy_eV_per_atom": -0.137, "energy_above_hull_meV_per_atom": 44, "cohesive_energy_eV_per_atom": 4.69, "band_gap_eV": 0.0, "states_at_fermi_level_per_eV_per_atom": 0.6, "unenhanced_sommerfeld_coefficient_mJ_per_K2_per_mol_of_atoms": 1.41, "density_g_per_cm3": 8.46, "volume_Å3_per_atom": 19.49, "magnetic_order": "none", "list_of_orders": [{"order": "spins opposed in all of the Ir–Ni pairs at 5.01 Å (0.5 μB on Ni and 0.5 μB on Ir)", "energy_meV_per_magnetic_atom": -0.3}, {"order": "parallel spins (0.5 μB on Ni and 0.5 μB on Ir)", "energy_meV_per_magnetic_atom": 0}, {"order": "no moments", "energy_meV_per_magnetic_atom": 0.6}], "formation_energy_with_spin_orbit_eV_per_atom": -0.141, "band_gap_with_spin_orbit_eV": 0.0, "states_at_fermi_level_with_spin_orbit_per_eV_per_atom": 0.64, "dimensions_of_bonding": 3, "is_polar": false, "nearest_neighbours_Å": {"Ni–Ir": 2.38, "Sr–Ni": 2.93}, "neighbours": {"Sr": "8 Ni (2 at 2.93, 2 at 3.07 and 4 at 3.49 Å) and 4 Ir (2 at 3.39 and 2 at 3.46 Å)", "Ni": "3 Ir (1 at 2.38 and 2 at 2.43 Å), 3 Ni (2 at 2.45 and 1 at 2.51 Å) and 4 Sr (1 at 2.93, 1 at 3.07 and 2 at 3.49 Å)", "Ir": "6 Ni (2 at 2.38 and 4 at 2.43 Å) and 4 Sr (2 at 3.39 and 2 at 3.46 Å)"}, "lowest_mixture_of_other_formulas": [{"formula": "SrIr", "space_group": "P6_3/mmc", "share_of_atoms": 0.5, "formation_energy_eV_per_atom": -0.361, "structure_is_by_analogy": true}, {"formula": "Ni", "share_of_atoms": 0.5}], "energy_above_that_mixture_meV_per_atom": 44}, "structure": {"origin_choice": 2, "cell": {"a": 4.155, "b": 6.888, "c": 5.447}, "sites": [["Sr", "2a", 0.25, 0.25, 0.096], ["Ni", "4e", 0.25, 0.0681, 0.5821], ["Ir", "2b", 0.25, 0.75, 0.4113]], "relaxed_in": "r²SCAN", "before_relaxation": {"source": "a calculated one from the Alexandria database", "space_group": "Pmmn", "origin_choice": 2, "cell": {"a": 4.187, "b": 6.961, "c": 5.489}, "sites": [["Sr", "2a", 0.25, 0.25, 0.1003], ["Ni", "4e", 0.25, 0.0673, 0.5877], ["Ir", "2b", 0.25, 0.75, 0.4105]]}}, "notes_on_the_results": {"notes": ["Another structure of this formula, one from Alexandria in space group R-3m, lies 21 meV per atom below the crystal. That structure has a formation energy of −0.157 eV per atom and 19.4 Å³ per atom, and is listed with 4 atoms in its primitive cell. On its own mesh of k-points, that structure's gap is zero in r²SCAN.", "This is the lowest state found from 27 collinear starts. The list's distances and energies, per Ni or Ir atom, are from rougher runs with fewer k-points, on the structure relaxed from parallel spins. With the two compared states relaxed and with the full k-points, this state lies 4.4 meV per Ni or Ir atom below parallel spins."]}, "run_times": {"relaxation_and_ground_state": ["The learned potential PET-OMat, first guess at the structure, which DFT may not use (8 atoms): 12 s on 4 vCPUs (AMD EPYC).", "r²SCAN single point, 23 runs (8 atoms): from 10 s (200 k-points, light settings) to 70 s (200 k-points, spin-polarised, light settings) on 4 vCPUs (AMD EPYC), summing to 11 min.", "r²SCAN single point, 15 runs (spin-polarised): from 8 s (16 atoms, 112 k-points, light settings) to 26 s (16 atoms, 288 k-points) on 16 vCPUs (AMD EPYC), summing to 3.3 min.", "r²SCAN relaxation, 3 runs (8 atoms): from 9 s (240 k-points, 5 steps) to 12 s (576 k-points, 4 steps) on 16 vCPUs (AMD EPYC), summing to 33 s.", "r²SCAN single point with band energies (8 atoms, 280 k-points, bands at 250 k-points): 5 s on 16 vCPUs (AMD EPYC).", "r²SCAN single point with density of states (8 atoms, 180 k-points, 1,440-point k-mesh for the density of states): 6 s on 16 vCPUs (AMD EPYC).", "r²SCAN+SOC single point with density of states (8 atoms, 180 k-points, 1,440-point k-mesh for the density of states): 36 s on 16 vCPUs (AMD EPYC).", "Together these used 2.0 vCPU-hours."]}}